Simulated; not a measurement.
{"step": "H2O* + Cl* → HCl* + OH*", "face": "Al₃Sc(111)", "about": "Part of a network of reactions for the thermal atomic layer deposition of Al3Sc on itself. The slab was cut from the crystal at rev-vdW-DF2's lattice (a = 4.094 Å), and is 7.3 Å thick, with its lowest 50% of atoms held and Al and Sc outermost. In rev-vdW-DF2 it had the lowest surface energy of 9 endings of 5 low-index faces that aren't polar, each in its smallest cell, at chemical potentials midway between those of the film's equilibria with its two neighbouring solids. In rev-vdW-DF2's tests of this slab with Cl, CO and an adatom, a finer k-mesh than the energies' moved an energy of adsorption by up to 0.03 eV (2.3%), a wider cell (where the site was the same) by 0.04 eV (2.8%), and more held layers by 0.11 eV (7.6%), where the percentages are of those energies' mean size.", "method": "Plane-wave PAW DFT in our DFT code. rev-vdW-DF2 made the structures and vibrations, from starts that learned potentials proposed, and r²SCAN+rVV10, optB88-vdW and RPBE are single points on those structures. optB88-vdW is close kin to rev-vdW-DF2, so their agreement shows little, and RPBE has no dispersion, so it binds large fragments too weakly. A star marks what is adsorbed. Each fragment is alone in its cell on a clean face, where a film that grows is crowded and rough. Energies are electronic, with no zero-point energy unless they say so. The slab is Al48Sc16, with its lowest 32 atoms held, in a cell of 1.16 nm² by 22.5 Å, with a dipole correction. Its k-mesh is 2×2 shifted for structures and 3×3 shifted for energies, which are extrapolated from a Gaussian smearing of 0.2 eV. Each energy had a search for lower electronic states. rev-vdW-DF2's also tested for a magnet, and the other methods have spin only where it found one. Wavenumbers are with the slab held still, so by the reduced mass the stretch of a bond to one of its atoms is too low, by up to about half where that atom is much the lighter. Reactants and products are each at their lowest found, and apart, from runs that aren't among those timed here. Atoms count as bonded within 1.22 times the sum of their covalent radii plus 0.1 Å, and hollows of different stacking aren't told apart.", "search": "The learned potential PET-MAD began 18 scans and 40 guesses with the bonds half made, and refined the lowest, which it also tried at 24 other places. Another learned potential climbed from 32 copies of the lowest tops. DFT tried 2 of the lowest paths, and a lower one may exist. Moves between sites and conformers are taken to be faster than the step. One calculator jumped between all these structures, which is the likely cause of any warning on its trajectory's energy.", "known_errors": ["Against 15 barriers of small molecules on Ru, Rh, Ir and NiAl, derived from measurements (three are those of functionals that match molecular beams, one of them RPBE), the mean absolute error was 0.41 eV (46% of the mean size) in rev-vdW-DF2, 0.50 (55%) in r²SCAN+rVV10, 0.35 (39%) in optB88-vdW and 0.16 (18%) in RPBE. On average rev-vdW-DF2 put the 7 from the gas 0.56 eV (77%) too low, the 5 splittings on the surface 0.29 eV (31%) too low and the 3 recombinations 0.28 eV (22%) too high. In rev-vdW-DF2, 29 differences between them of over 0.2 eV (0.87 on average) were 58% off, and 86% had the right sign. So rev-vdW-DF2 missed our pass mark (0.2 eV and 25%, with differences under 50% off and 85% right in sign). RPBE met it. Trends between faces are barely tested. No measured case had a halogen, a precursor or a large ligand, or was on Mo or a silicide.", "A random 162 steps were searched again on PET-MAD alone, about three times as hard and from another seed. In rev-vdW-DF2 its top was over 0.1 eV lower (about 14% of a typical barrier) in 24, and that much higher in 11. Only 10 of the lower ones were converged saddles that lead to the products, and those were at most 0.5 eV lower.", "As a test of the program alone, VASP made r²SCAN+rVV10 single points on the same structures for 1099 steps of smaller fragments without spin. Its barriers differed from our DFT code's by a mean 0.004 eV (0.6% of their mean size), and by at most 0.03."], "outcome": "The top is a saddle that was converged on DFT's forces, with a negative curvature along its mode. DFT relaxations from its two sides gave the structures before and after it. Those could stop at 0.05 eV/Å, so either may be a shelf and no true minimum.", "top_above_the_reactants_eV": {"rev-vdW-DF2": 0.85, "r²SCAN+rVV10": 0.91, "optB88-vdW": 0.84, "RPBE": 0.89, "range": "0.07 eV, 8% of their mean size (0.07 eV without RPBE)"}, "reaction_energy_eV": {"rev-vdW-DF2": 0.63, "r²SCAN+rVV10": 0.63, "optB88-vdW": 0.6, "RPBE": 0.7, "range": "0.10 eV, 16% of their mean size (0.03 eV without RPBE)", "signs": "agree"}, "rates": {"about": "By transition-state theory, at kT/h over the highest in free energy of the top and the two sides, with no tunnelling, diffusion or count of equivalent paths. Where two fragments meet, a constant is per site, and is to be multiplied by both coverages. The adsorbate's atoms vibrate harmonically on a rigid slab, with imaginary modes and those under 50 cm⁻¹ raised to that, which understates the entropy of what is loosely bound.", "°C": [200, 300, 400], "forward": {"rev-vdW-DF2_zero_point_change_to_the_top_eV": -0.11, "rev-vdW-DF2_prefactor_over_the_top_at_300_°C_per_s": "1.5e+11", "log10_rate_constant_per_s": {"rev-vdW-DF2": [3.3, 4.6, 5.6], "r²SCAN+rVV10": [2.6, 4.1, 5.1], "optB88-vdW": [3.4, 4.7, 5.6], "RPBE": [2.9, 4.3, 5.3], "range": [0.8, 0.6, 0.5], "range_without_RPBE": [0.8, 0.6, 0.5]}}, "backward": {"rev-vdW-DF2_zero_point_change_to_the_top_eV": 0.0, "rev-vdW-DF2_prefactor_over_the_top_at_300_°C_per_s": "1.3e+11", "log10_rate_constant_per_s": {"rev-vdW-DF2": [8.8, 9.2, 9.4], "r²SCAN+rVV10": [8.2, 8.7, 9.0], "optB88-vdW": [8.7, 9.0, 9.3], "RPBE": [9.2, 9.5, 9.7], "range": [1.0, 0.8, 0.7], "range_without_RPBE": [0.6, 0.5, 0.4]}}}, "in_rev-vdW-DF2": {"apart": {"H2O*": "O to 1 Sc", "Cl*": "Cl to 1 Al and 1 Sc", "HCl*": "Cl to 1 Sc", "OH*": "O to 2 Al and 1 Sc"}, "along_the_path": {"before": {"eV_against_the_top_on_the_structures_mesh": -0.85, "parting_O1–H3_Å": 0.98, "forming_H3–Cl4_Å": 3.25, "bonded": "O to 1 Sc; Cl to 1 Al and 1 Sc"}, "top": {"eV_against_the_top_on_the_structures_mesh": 0.0, "parting_O1–H3_Å": 1.36, "forming_H3–Cl4_Å": 1.45, "bonded": "O to 1 Al and 1 Sc"}, "after": {"eV_against_the_top_on_the_structures_mesh": -0.06, "parting_O1–H3_Å": 1.82, "forming_H3–Cl4_Å": 1.32, "bonded": "O to 1 Al and 1 Sc"}}, "at_the_top": {"bonds_to_the_slab_Å": {"O1–Al(s)": [1.98], "O1–Sc(s)": [2.28]}, "own_bonds_Å": {"O1–H2": 0.98, "H3–Cl4": 1.45}, "bader_charge_e": -0.92, "bader_charges_e": {"O1": -1.36, "H2": 0.56, "H3": 0.46, "Cl4": -0.57}, "work_function_eV": {"clean": 4.43, "with_it": 4.43}, "d_band_centre_of_the_bonded_atoms_when_clean_eV": 1.95, "largest_move_of_a_slab_atom_Å": 0.26, "wavenumbers_cm-1": "188i 39 90 195 221 321 589 696 866 976 1209 3564", "structure_Å": "O1 0.00 0.00 1.48; H2 -0.69 0.33 2.10; H3 0.93 -0.71 2.17; Cl4 2.05 -1.50 2.68; Sc(s) 0.73 1.48 -0.09; Al(s) -0.78 -1.05 0.00"}}, "run_times": ["a search for a fragment's poses with the learned potential PET-MAD (67 atoms): 95 s on 16 vCPUs (AMD EPYC).", "a search for a step's saddles with the learned potential PET-MAD (68 atoms): 1,127 s on 16 vCPUs (AMD EPYC).", "rev-vdW-DF2 search for a saddle and its ends in our DFT code, with the learned potential PET-MAD choosing the steps, 2 runs (68 atoms): 106 to 364 s each on 16 vCPUs (AMD EPYC).", "rev-vdW-DF2 relaxation of a slab in our DFT code (64 atoms): 17 s on 16 vCPUs (AMD EPYC).", "rev-vdW-DF2 single point on a slab in our DFT code, with a search for lower electronic states, 3 runs (64 to 68 atoms): 12 to 182 s each on 16 vCPUs (AMD EPYC).", "r²SCAN+rVV10 single point on a slab in our DFT code, with a search for lower electronic states, 2 runs (64 to 68 atoms): 69 to 78 s each on 16 vCPUs (AMD EPYC).", "optB88-vdW single point on a slab in our DFT code, with a search for lower electronic states, 2 runs (64 to 68 atoms): 29 to 33 s each on 16 vCPUs (AMD EPYC).", "RPBE single point on a slab in our DFT code, with a search for lower electronic states, 2 runs (64 to 68 atoms): 25 to 26 s each on 16 vCPUs (AMD EPYC).", "searches for saddles and their ends with a learned potential, and not DFT (68 atoms): 23 s on one shared H100.", "rev-vdW-DF2 force constants of an adsorbate by finite differences in our DFT code (68 atoms): 208 s on 16 vCPUs (AMD EPYC)."]}